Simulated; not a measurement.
{"formula": "SrIr2GaSn", "space_group": "P4/nmm", "property": "electric field gradients and quadrupole couplings", "method": {"name": "r²SCAN", "program": "dft", "known_error": "These runs use's own PAW data, which differ from the ground state's."}, "notes": ["The gradients are for atoms at rest. Vzz is the tensor's principal value of largest size. A coupling is the size of eQVzz/h, for the isotope's tabulated quadrupole moment Q (Stone, IAEA, INDC(NDS)-0833, 2021). A site's number counts its element's sites in the structure's order.", "Spin–orbit coupling is left out, which can move the gradients at and beside Ir and Sn. In our tests it moved some heavy elements' by next to nothing, and Bi's in Bi₂Se₃ by over half."], "caution": "Some of these results are doubtful; see the notes after them.", "values": {"sites": {"Sr": {"Vzz_1e21_V_per_m2": -0.39, "asymmetry": 0.0, "isotope": "87Sr", "quadrupole_coupling_size_MHz": 2.91, "highest_NQR_line_MHz": 0.485}, "Ir1": {"Vzz_1e21_V_per_m2": 9.86, "asymmetry": 0.0, "Vzz_axis": "along c", "isotope": "191Ir", "quadrupole_coupling_size_MHz": 194, "highest_NQR_line_MHz": 97.2}, "Ir2": {"Vzz_1e21_V_per_m2": -10.6, "asymmetry": 0.0, "Vzz_axis": "along c (towards a neighbouring Sn)", "isotope": "191Ir", "quadrupole_coupling_size_MHz": 208, "highest_NQR_line_MHz": 104}, "Ga": {"Vzz_1e21_V_per_m2": 2.06, "asymmetry": 0.0, "isotope": "69Ga", "quadrupole_coupling_size_MHz": 8.53, "highest_NQR_line_MHz": 4.26}, "Sn": {"Vzz_1e21_V_per_m2": -5.38, "asymmetry": 0.0}}}, "structure": {"origin_choice": 2, "cell": {"a": 4.422, "c": 10.568}, "sites": [["Sr", "2c", 0.25, 0.25, 0.2555], ["Ir", "2a", 0.75, 0.25, 0], ["Ir", "2c", 0.25, 0.25, 0.6137], ["Ga", "2b", 0.75, 0.25, 0.5], ["Sn", "2c", 0.25, 0.25, 0.8648]], "relaxed_in": "r²SCAN", "starting_structure": "a calculated one from the Open Quantum Materials Database"}, "ground_state": {"method": "r²SCAN", "program": "dft", "energy_above_hull_meV_per_atom": 28, "magnetic_order": "none"}, "notes_on_the_results": {"notes": ["By Löwdin's projections in the DFT code, Ir1's d orbitals hold 8.19 electrons, and dxy + dx²−y² − (dxz + dyz)/2 − dz² is −0.19, with z along the axis of Vzz; Ir2's d orbitals hold 8.25 electrons, and dxy + dx²−y² − (dxz + dyz)/2 − dz² is +0.02, with z along the axis of Vzz. These counts move charge from anions to cations, so they compare only between sites with like neighbours, and to about 0.03 electron. A positive imbalance makes Vzz more positive, but uneven p orbitals, which aren't counted, often outweigh it.", "The gradient at Ir1 and Ir2 is less sure than the known error says.", "At Sr, Ga and Sn, a coarser mesh of k-points may change the gradient by up to a quarter, or by 0.04 × 10²¹ V/m² where it is small."]}, "run_times": {"this_property": ["r²SCAN single point with electric field gradients (10 atoms, 1,960 k-points): 3.8 min on 4 vCPUs (Intel Xeon).", "r²SCAN single point with electric field gradients on a coarser k-mesh as a check (10 atoms, 968 k-points): 26 s on 4 vCPUs (Intel Xeon).", "r²SCAN single point (10 atoms, 432 k-points): 30 s on 4 vCPUs (AMD EPYC).", "Together these used 19 vCPU-minutes."]}}